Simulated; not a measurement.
{"formula": "WSb2O6", "space_group": "Aea2", "property": "band gap under pressure", "method": {"name": "r²SCAN, from cells of slightly less and more volume with the shape and atoms relaxed, at 0 K", "program": "dft", "known_error": "In our tests of r²SCAN on nine mostly stiff crystals without moments, the gap's dE/d ln V was on average 1.0 eV from the measured one and its dE/dP 7 meV per GPa, though a soft crystal's error per GPa can be many times that."}, "notes": ["The slopes leave out spin–orbit coupling, which can change them.", "The remaining notes are on the crystal's structure and ground state.", "The gap in r²SCAN is typically 20 to 30% too narrow, by our tests."], "caution": "Some of these results are doubtful; see the notes after them.", "structure": {"cell": {"a": 5.105, "b": 18.232, "c": 5.513}, "sites": [["W", "4a", 0, 0, 0], ["Sb", "8b", 0.0586, 0.1672, 0.466], ["O", "8b", 0.1439, 0.0938, 0.0595], ["O", "8b", 0.1773, 0.2197, 0.7678], ["O", "8b", 0.2471, 0.4708, 0.2899]], "relaxed_in": "r²SCAN", "starting_structure": "a guess, made by putting other elements into another crystal's structure, and relaxing or resizing it with learned potentials"}, "values": {"gap_slope_with_pressure_meV_per_GPa": -154, "gap_slope_with_log_volume_eV": 6.55, "least_direct_gap_slope_with_log_volume_eV": 6.49, "hydrostatic_bulk_modulus_GPa": 42.4}, "ground_state": {"method": "r²SCAN", "program": "dft", "energy_above_hull_meV_per_atom": 23, "band_gap_eV": 2.03, "band_gap_with_spin_orbit_eV": 1.97, "magnetic_order": "none"}, "notes_on_the_results": {"notes": ["With 2% less and more volume (steps of 0.02 in ln V), and the shape and atoms relaxed, the pressure changes by +0.93 and −0.76 GPa, which is a bulk modulus of 42.4 GPa. Each 1% of volume changes a by 0.09%, b by 0.57% and c by 0.34%.", "The r²SCAN gap changes by −140 meV when squeezed and by +122 meV when stretched, so dE/d ln V is 6.55 eV and dE/dP is −154.4 meV per GPa.", "The least direct gap changes by −139 meV when squeezed and by +121 meV when stretched, so its dE/d ln V is 6.49 eV and its dE/dP is −153.1 meV per GPa.", "Its elastic constants didn't settle whether the structure is mechanically stable, and these results are for it with its symmetry kept.", "The remaining notes are on the crystal's structure and ground state.", "The crystal lies 23 meV per atom above another structure of this formula, in space group P-1."]}, "run_times": {"this_property": ["r²SCAN relaxation in a fixed cell, 6 runs (18 atoms, 168 k-points): from 10 s (2 steps) to 25 s (7 steps) on 16 vCPUs (AMD EPYC), summing to 1.8 min.", "r²SCAN single point with band energies, 3 runs (18 atoms, 36 k-points, bands at 38 k-points): 50 to 53 s each on 4 vCPUs (Intel Xeon), summing to 2.6 min.", "Together these used 39 vCPU-minutes."]}}